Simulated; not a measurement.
{"material": "amorphous Ni₇₅P₁₅Mo₁₀", "nominal_atomic_percent": {"Mo": 10, "Ni": 75, "P": 15}, "how_its_cells_were_made": "The learned potential PET-MAD-S 1.6 cooled 6 melts of about 100 atoms (starting temperature 1700 to 1900 K) at 19 to 21 K/ps, with its pressure corrected to DFT's, to 45% of their starting temperature, and then to 300 K in a few ps. VASP, in r²SCAN at one k-point, with collinear spin from a ferromagnetic start, then relaxed each glass's atoms and volume at 0 K. So fast a quench leaves more disorder than a real glass has, and the composition may really crystallise or unmix.", "cell": "Number 2 of 6. One cell's values scatter about the glass's.", "atoms_in_the_cell": {"Mo": 10, "Ni": 77, "P": 16}, "structure": {"method": "A learned potential's quench, relaxed in r²SCAN by VASP.", "cubic_cell_side_angstrom": 10.518, "positions_angstrom": {"Mo": [[4.98, 3.45, 7.86], [9.75, 2.96, 2.63], [4.02, 2.21, 10.13], [2.95, 5.32, 3.4], [5.74, 1.68, 1.38], [9.79, 6.19, 10.01], [8.34, 2.6, 4.94], [5.7, 6.89, 6.38], [0.55, 0.77, 2.71], [9.87, 6.81, 5.23]], "Ni": [[4.33, 5.89, 1.14], [1.67, 3.06, 3.18], [4.93, 3.8, 2.26], [3.43, 6.47, 7.5], [9.14, 1.01, 6.62], [1.68, 6.87, 9.3], [3.66, 7.18, 5.08], [3.91, 3.14, 4.21], [0.29, 2.66, 7.26], [7.76, 6.57, 3.19], [5.57, 3.97, 10.4], [2.61, 0.45, 9.53], [5.43, 5.72, 3.84], [6.97, 9.85, 6.0], [6.72, 1.64, 6.63], [3.43, 4.79, 9.43], [6.44, 1.96, 9.22], [1.59, 6.05, 5.88], [8.4, 3.2, 7.57], [3.83, 7.7, 2.69], [9.19, 0.3, 4.29], [9.41, 8.88, 9.85], [6.61, 5.42, 1.29], [10.12, 7.03, 2.15], [1.55, 7.5, 3.81], [2.76, 1.95, 7.02], [1.81, 2.93, 9.07], [2.39, 9.72, 2.46], [7.78, 2.95, 0.72], [9.86, 9.18, 5.89], [8.16, 8.61, 4.22], [10.35, 7.52, 7.66], [5.57, 6.01, 8.82], [0.7, 5.01, 7.92], [1.83, 3.68, 5.44], [1.98, 8.4, 6.47], [5.53, 7.83, 0.12], [2.02, 6.59, 1.34], [0.95, 0.33, 6.8], [7.14, 3.77, 3.06], [2.84, 4.0, 1.15], [2.89, 8.67, 0.31], [5.93, 1.8, 4.03], [6.07, 3.77, 5.44], [4.51, 9.28, 6.19], [0.07, 1.05, 9.07], [7.74, 4.73, 9.56], [6.11, 8.76, 8.03], [9.97, 3.56, 10.03], [9.95, 4.26, 5.77], [5.34, 10.3, 10.06], [6.63, 9.39, 1.91], [3.99, 4.97, 5.75], [3.31, 1.73, 2.25], [5.76, 8.31, 4.19], [7.65, 5.59, 5.47], [1.35, 2.17, 0.81], [0.59, 5.14, 3.83], [7.74, 7.16, 8.95], [7.9, 1.26, 2.57], [4.68, 10.36, 3.12], [8.95, 5.62, 7.55], [8.81, 5.03, 1.42], [1.22, 9.19, 8.77], [0.86, 10.21, 0.53], [7.96, 7.76, 6.59], [1.19, 9.9, 4.61], [0.59, 4.68, 1.54], [3.86, 8.68, 8.54], [3.01, 0.96, 4.69], [9.65, 1.33, 0.77], [7.97, 7.47, 0.88], [0.38, 1.87, 4.95], [7.81, 0.02, 8.36], [7.64, 0.41, 0.28], [4.76, 0.66, 7.85], [9.27, 9.59, 1.84]], "P": [[8.92, 4.89, 3.81], [9.83, 9.75, 7.91], [3.78, 6.91, 9.8], [7.19, 9.02, 9.96], [6.89, 4.86, 7.42], [3.25, 9.17, 4.39], [1.33, 4.79, 10.1], [4.69, 1.92, 5.9], [2.69, 4.24, 7.35], [2.84, 10.22, 7.44], [6.83, 10.35, 3.89], [8.6, 1.97, 9.36], [10.21, 8.71, 3.57], [0.65, 8.08, 0.44], [3.8, 0.02, 1.01], [5.93, 7.27, 2.21]]}}, "density": {"method": "The volume that VASP's r²SCAN gave after the learned potential's quench.", "known_error": "Against 31 measured amorphous metals it was 3% high on average, and its root-mean-square error in a change was 9%.", "g_per_cm3": 8.53}}